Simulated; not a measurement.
{"formula": "MgAl2O4", "space_group": "Pnma", "property": "point defect", "of": {"defect": "Li on Mg's site"}, "method": {"name": "DD-RSH-CAM supercell at one k-point, with the atoms held where r²SCAN left them after a search in PBEsol, and corrected for its size", "program": "VASP 6.6.1, with our DFT code for the band gap and the permittivities, and pydefect 0.10.1 for the correction", "known_error": "Four deep acceptors' levels were 0.4 to 1.2 eV deeper than measured."}, "notes": ["Charges from +1 to −1 were calculated, in a supercell of 112 atoms whose images lie 10.3 Å apart. There, at one mean-value k-point, away from Γ, VASP relaxed nine defect structures with PBEsol, and then, with r²SCAN, the best at each charge that the defect held. A relaxation stops, often at its first step in the second functional, once it is predicted to gain under 4 meV more in the first or 8 meV in the second, and that gain is counted. One that runs out of steps may have up to 50 meV left. The size correction (after Kumagai and Oba) uses a static permittivity of 12 to 20 by axis.", "This Li has no valence electron left to give once the defect's charge is −1, so at +1 the further holes are on the host's atoms. Only the nearest neighbours are listed, so longer bonds may be left out.", "The remaining notes are on the crystal's structure and ground state.", "The measured crystal that matches it was made under high pressure, and may be only metastable at normal pressure.", "A real form can lie above another if it is made at high pressure or temperature. DFT can also misrank two forms, as r²SCAN puts rutile above anatase, and hcp Co above bcc.", "The gap in r²SCAN is typically 20 to 30% too narrow, by our tests."], "caution": "Some of these results are doubtful; see the notes after them.", "structure": {"cell": {"a": 8.661, "b": 2.784, "c": 9.932}, "sites": [["Mg", "4c", 0.2451, 0.25, 0.1524], ["Al", "4c", 0.0585, 0.25, 0.3834], ["Al", "4c", 0.0868, 0.25, 0.8967], ["O", "4c", 0.0883, 0.25, 0.5706], ["O", "4c", 0.2992, 0.25, 0.8315], ["O", "4c", 0.3799, 0.25, 0.5292], ["O", "4c", 0.4638, 0.25, 0.2838]], "relaxed_in": "r²SCAN", "starting_structure": "a measured one from the Crystallography Open Database"}, "values": {"host_band_gap_eV": 9.07, "stable_charges": [1, 0, -1], "further_charges_may_be_stable": true, "transition_levels": [{"charges": "+1/0", "above_valence_band_eV": 0.83, "below_conduction_band_eV": 8.25}, {"charges": "0/-1", "above_valence_band_eV": 1.89, "below_conduction_band_eV": 7.19}]}, "ground_state": {"method": "r²SCAN", "program": "our DFT code", "energy_above_hull_meV_per_atom": 90, "magnetic_order": "none"}, "notes_on_the_results": {"notes": ["VASP then ran DD-RSH-CAM on three of the defect's structures and on the perfect cell, with the atoms held. Those are the states that were stable in r²SCAN or might become so, and the hybrid hasn't tested any other charge. The valence-band top is the perfect cell's highest level, moved by r²SCAN's step from its k-point to the true top, and the gap of 9.1 eV is DD-RSH-CAM's by our DFT code. DD-RSH-CAM's share of exact exchange falls from 100% at short range to 32% at long range, which is the inverse of the crystal's electronic permittivity, and is half way between at 0.3 Å.", "As the Fermi level rises through the gap, the defect's charge goes from +1 to 0, then −1. (+1/0) lies 0.83 eV above the valence-band top and 8.25 eV below the conduction-band bottom. (0/−1) lies 1.89 eV above the valence-band top and 7.19 eV below the conduction-band bottom.", "Counting from the valence-band top, the study from r²SCAN's energies, in HSE06's gap of 7.1 eV, has (0/−1) at 1.37 eV. That puts (0/−1) 5.77 eV below HSE06's conduction-band bottom. That study's energy at a charge of 0 isn't plain r²SCAN's, whose self-interaction tends to spread a carrier. The trapped hole's energy is taken from its orbital, as calculated in the same structure without that carrier.", "At a charge of −1, it has 8 O at 2.11 to 2.63 Å, where Mg had 8 O at 2.15 to 2.52 Å. At a charge of 0, with one unpaired electron and 84% of the atoms' spin on two O, it has 8 O at 2.10 to 2.55 Å, where Mg had 8 O at 2.15 to 2.52 Å. At a charge of +1, it has 7 O at 2.00 to 2.24 Å, where Mg had 8 O at 2.15 to 2.52 Å (of which 1 O is now 3.01 Å away), and lies 0.4 Å off the site, and two O have formed a bond of 1.57 Å.", "At a charge of +1, DD-RSH-CAM leaves a force of 1.7 eV/Å, net of any in the perfect cell, on an atom, so that state might gain up to some tenths of an eV by relaxing. With self-interaction taken out, the study in r²SCAN traps a hole 1.37 eV from the valence-band top, at a charge of 0. Methods can differ by half an eV or more on such a carrier, even on one structure.", "No starting structure put a second hole into the first one's distortion, so a state with two may lie lower than any here, which would deepen its level or add one.", "In the study in r²SCAN, the last hole at a charge of +1 is bound hardly more deeply, if at all, than one that traps itself in the perfect crystal, which gains 1.00 eV with its self-interaction avoided. So it may belong or pass to the host, and that charge may not be stable. In our tests on nine oxides of Zn, Cd or main-group metals, DD-RSH-CAM's gap was always wider than the measured one, by 0.7 eV on average. So this gap may be too wide, and levels may lie nearer one edge or both than is given.", "The remaining notes are on the crystal's structure and ground state.", "The crystal lies 90 meV per atom above another structure of this formula, a measured one (COD 9005807) in space group Fd-3m."]}, "run_times": {"this_property": ["Our DFT code, r²SCAN DFPT permittivity and Born charges with their ground state (28 atoms, 40 k-points, further k-points of its own for the field's response): 14 s on 16 vCPUs (AMD EPYC).", "Our DFT code, RPA@r²SCAN dielectric matrix at one q-point with its ground state (28 atoms, 3 k-points, 999 empty bands, 150 eV screening cutoff): 22 s on 16 vCPUs (AMD EPYC).", "Our DFT code, DD-RSH-CAM single point (28 atoms, 24 k-points): 47 s on 16 vCPUs (AMD EPYC).", "Our DFT code, r²SCAN single point (28 atoms, 40 k-points): 9 s on 4 vCPUs (AMD EPYC).", "Our DFT code, HSE06 single point (28 atoms, 24 k-points): 32 s on 16 vCPUs (AMD EPYC).", "Our DFT code, r²SCAN single point with band energies (28 atoms, 108 k-points, bands at 4 k-points): 39 s on 4 vCPUs (Intel Xeon).", "Our DFT code, r²SCAN DFPT Γ-point phonons, permittivity and Born charges with their ground state (28 atoms, 40 k-points, further k-points of its own for the field's response): 45 s on 16 vCPUs (AMD EPYC).", "pydefect, finite-size charge corrections, 19 runs: 2 to 3 s each on 4 vCPUs, summing to 43 s.", "Its runs, timed or not, include those on the perfect crystal, and the semilocal search for the defect's structures."]}}